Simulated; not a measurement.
{"formula": "YCl", "space_group": "R-3m", "property": "band gap", "method": {"name": "HSE06, without phonons or spin–orbit coupling", "program": "dft", "known_error": "We have no test on such magnets, and in our tests on 44 magnetic insulators of 3d metals HSE06 missed the measured gap by 0.7 eV on average."}, "notes": ["HSE06's band edges were sought on its k-mesh, at points where the ground state's bands lie at or near their edges, and where its own levels pointed to a narrower gap. So a place that symmetry doesn't fix is usually taken from those bands, and is only rough.", "Coordinates of k are in the reciprocal axes of the conventional cell.", "The remaining notes are on the crystal's structure and ground state.", "r²SCAN+rVV10 can choose the wrong magnetic order, or give one to a crystal that really has none."], "values": {"band_gap_eV": 0.84, "gap_type": "indirect", "valence_top_at": "Γ", "conduction_bottom_at": "zone-boundary point k = (0, 0.5, 1)", "least_direct_gap_eV": 1.24, "least_direct_gap_at": "near k = (0.26, 0, 1.2)", "sizes_of_the_largest_moments_within_atomic_spheres_μB": {"Y": 0.15}}, "structure": {"cell": {"a": 3.7, "c": 27.837}, "sites": [["Y", "6c", 0, 0, 0.2168], ["Cl", "6c", 0, 0, 0.3873]], "relaxed_in": "r²SCAN+rVV10", "starting_structure": "a calculated one from the Materials Project"}, "ground_state": {"method": "r²SCAN+rVV10", "program": "dft", "energy_above_hull_meV_per_atom": 40, "band_gap_eV": 0.62, "magnetic_order": "antiferromagnetic"}, "notes_on_the_results": {"notes": ["The remaining notes are on the crystal's structure and ground state.", "Each spin is spread over several atoms or lies between them. The spin density's absolute value adds up to 0.71 μB per formula unit, and the moments within atomic spheres, without their signs, to 0.16. The state that counts as parallel spins has a net moment of 0.86 μB per formula unit."]}, "run_times": {"this_property": ["HSE06 single point with band energies (4 atoms, 100 k-points, bands at 3 k-points, spin-polarised): 21 s on 16 vCPUs (Intel Xeon)."]}}